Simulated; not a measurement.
{"formula": "Na3YSc2Se6", "space_group": "C2/m", "property": "Bader charges", "method": {"name": "r²SCAN, with Bader's analysis of the density", "program": "our DFT code", "known_error": "In our tests on over 100 crystals, our DFT code's and VASP's mean charges of an element differed by 0.01 e in the median, and by about 0.3 e at most, in perchlorates, where our DFT code's match a calculation with all the electrons."}, "notes": ["A Bader charge is not an oxidation state: in a salt it's usually smaller, and in an alloy it also counts how the atoms share the space.", "Our own script averages the atoms' charges, and gives any maximum of the density on a bond between two like atoms of a non-metal or metalloid to those atoms.", "The remaining notes are on the crystal's structure and ground state.", "The gap in r²SCAN is typically 20 to 30% too narrow, by our tests."], "values": {"mean_charges_e": {"Na": 0.86, "Y": 1.97, "Sc": 1.83, "Se": -1.37}, "mean_basin_volumes_Å3": {"Na": 9.5, "Y": 14.9, "Sc": 10.9, "Se": 36.9}}, "structure": {"cell": {"a": 6.923, "b": 11.995, "c": 7.275, "beta": 108.55}, "sites": [["Na", "2a", 0, 0, 0], ["Na", "4g", 0, 0.3356, 0], ["Y", "2d", 0, 0.5, 0.5], ["Sc", "4h", 0, 0.1671, 0.5], ["Se", "4i", 0.229, 0, 0.7234], ["Se", "8j", 0.2474, 0.3273, 0.7231]], "relaxed_in": "r²SCAN", "starting_structure": "a calculated one from the Alexandria database"}, "ground_state": {"method": "r²SCAN", "program": "our DFT code", "energy_above_hull_meV_per_atom": 7, "magnetic_order": "none"}, "run_times": {"this_property": ["Our DFT code, r²SCAN single point with Bader charges (12 atoms, 180 k-points): 8 s on 16 vCPUs (Intel Xeon)."]}}